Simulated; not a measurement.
{"formula": "CaLaPt2Zn2", "space_group": "P-3m1", "property": "Bader charges", "method": {"name": "r²SCAN, with Bader's analysis of the density", "program": "our DFT code", "known_error": "In our tests on over 100 crystals, our DFT code's and VASP's mean charges of an element differed by 0.01 e in the median, and by about 0.3 e at most, in perchlorates, where our DFT code's match a calculation with all the electrons."}, "notes": ["A Bader charge is not an oxidation state: in a salt it's usually smaller, and in an alloy it also counts how the atoms share the space.", "Our own script averages the atoms' charges, and gives any maximum of the density on a bond between two like atoms of a non-metal or metalloid to those atoms.", "Electrons between the atoms, as in an electride, count as an atom's unless the density has a maximum there.", "The values leave out spin–orbit coupling."], "values": {"mean_charges_e": {"Ca": 1.41, "La": 1.61, "Pt": -1.53, "Zn": 0.02}, "mean_basin_volumes_Å3": {"Ca": 13.5, "La": 21.4, "Pt": 29.7, "Zn": 17.3}}, "structure": {"cell": {"a": 4.404, "c": 7.669}, "sites": [["Ca", "1a", 0, 0, 0], ["La", "1b", 0, 0, 0.5], ["Pt", "2d", "1/3", "2/3", 0.2515], ["Zn", "2d", "1/3", "2/3", 0.7696]], "relaxed_in": "r²SCAN", "starting_structure": "a calculated one from the Alexandria database"}, "ground_state": {"method": "r²SCAN", "program": "our DFT code", "energy_above_hull_meV_per_atom": 34, "magnetic_order": "none"}, "run_times": {"this_property": ["Our DFT code, r²SCAN single point with Bader charges (6 atoms, 847 k-points): 21 s on 4 vCPUs (AMD EPYC)."]}}